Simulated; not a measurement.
{"material": "amorphous La₄₈Al₂₃Si₁₉Hf₁₀ oxide", "family": "amorphous high-κ oxides", "design": {"base": "La", "second": "Si", "second_percent": 19, "third": "Hf", "third_percent": 10, "fourth": "Al", "fourth_percent": 23, "nitrogen": 0}, "nominal_atomic_percent": {"Al": 8.7, "Hf": 3.78, "La": 18.15, "O": 62.19, "Si": 7.18}, "method": "One cell of this glass, which learned potentials quenched from the melt and DFT then relaxed. One cell's values scatter about the glass's. Springs kept the hot anions from pairing. So fast a quench leaves more disorder than a real glass has, and the composition may really crystallise or unmix. VASP then calculated the cells in r²SCAN+rVV10 at one k-point, without spin. A cell counts as relaxed if no force is over 0.15 eV/Å. A learned potential proposes how the ions follow a strain or a field, and directions in which it slides are pinned. That can leave one cell's modulus a fifth too high. The moduli are Voigt's averages, an upper bound. Neighbours are counted within 1.32 times the cation's usual distance to its three nearest anions, and their means are over the cations. The mean bond length averages each kind of bond's median. The formation energy is from the elements' crystals and molecules, whose runs had their own cutoff and k-meshes, with no correction. The electrons' responses are plain r²SCAN's. The spectrum is of independent electrons on a finer mesh, with the empty bands raised by HSE06's shift. Tauc's line is fitted where α is 30,000 to 200,000 per cm, and no gap is given where it ends well below the cells' lowest transitions. The index is at 633 nm, from ε∞ in a finite field, with that spectrum's dispersion.", "check_against_measurements": {"summary": "Against measurements on dense films and bulk glasses of oxides and oxynitrides, this method's mean error, and its root-mean-square error in a change, were: density 1% low and 5% (45 cases); Young's modulus 18% low and 21% (29 cases); index 1% high and 3% (34 cases); dielectric constant κ 3% low and 37% (76 cases); Tauc gap 13% low and 23% (31 cases, and 1 with no value). Over amorphous materials of all sorts, they were 1% high and 2% for 50 bond lengths, and 1% high and 13% for 53 coordination numbers. No formation energy or thermal conductivity was compared.", "properties": {"density": {"bar": "met", "least_change_taken_as_resolved": "12%"}, "Young's modulus": {"bar": "missed, with an error in a change of 21% (23% among films), against a bar of 11% and 64% for predicting no change", "least_change_taken_as_resolved": "26%"}, "refractive index": {"bar": "missed, with an error in a change of 4.1% among films, against a bar of 3.5% and 19% for predicting no change", "least_change_taken_as_resolved": "7%"}, "dielectric constant κ": {"bar": "missed, with an error in a change of 37% (45% among films), against a bar of 15% and 90% for predicting no change", "least_change_taken_as_resolved": "57%"}, "Tauc gap": {"bar": "missed, with an error in a change of 23%, against a bar of 9% and 39% for predicting no change", "least_change_taken_as_resolved": "26%"}, "mean bond length": {"bar": "missed, with an error in a change of 2.7% among films, against a bar of 2% and 22% for predicting no change", "least_change_taken_as_resolved": "4%"}, "mean coordination number": {"bar": "missed, with an error in a change of 13% (15% among films), against a bar of 10% and 69% for predicting no change", "least_change_taken_as_resolved": "17%"}}}, "known_limit": "In the comparison with measurements, five of nine films with much La or Zr had a calculated κ of 1.6 to 1.8 times the measured one, though two of LaLuO₃ had a third too little. So a rise in κ that comes from adding either may not be real.", "atoms_in_the_cell": {"Al": 8, "Hf": 4, "La": 18, "O": 61, "Si": 7}, "density_g_per_cm3": 5.556, "youngs_modulus_gpa": 94.985, "mean_coordination": 5.73, "mean_bond_length_angstrom": 2.213, "formation_energy_ev_per_atom": -3.55, "static_dielectric_constant": 18.595, "refractive_index": 1.905, "tauc_gap_ev": 5.964, "bulk_modulus_gpa": 80.797, "shear_modulus_gpa": 36.419, "electronic_dielectric_constant": 3.548, "hse06_gap_between_levels_at_gamma_ev": 5.549, "failures": [], "structure_from_the_learned_potential": {"cubic_cell_side_angstrom": 11.115, "positions_angstrom": {"Al": [[10.026, 0.02, 2.265], [1.699, 5.951, 4.0], [6.37, 5.917, 7.345], [9.715, 2.322, 0.305], [0.092, 8.348, 2.347], [6.32, 1.062, 4.936], [4.966, 0.77, 7.585], [6.843, 6.375, 0.983]], "Hf": [[3.576, 7.269, 7.138], [6.208, 9.297, 6.106], [0.852, 10.963, 7.773], [0.492, 7.583, 6.527]], "La": [[2.88, 10.292, 4.906], [8.693, 6.986, 4.582], [6.074, 10.051, 2.453], [1.266, 4.321, 9.115], [8.79, 8.73, 0.339], [2.905, 4.602, 1.385], [9.692, 10.615, 5.33], [7.92, 0.54, 8.54], [4.963, 6.695, 3.985], [1.711, 0.041, 0.513], [1.415, 7.894, 9.888], [3.646, 3.531, 5.861], [8.445, 4.275, 9.358], [0.538, 2.502, 3.909], [5.571, 8.695, 9.835], [7.152, 3.251, 2.54], [5.423, 1.623, 11.061], [10.433, 5.422, 1.21]], "O": [[5.765, 1.596, 8.876], [10.647, 5.938, 5.665], [3.821, 8.825, 3.122], [3.042, 1.703, 4.18], [9.575, 3.626, 5.453], [4.55, 2.915, 2.157], [7.464, 0.018, 5.904], [3.197, 0.505, 7.747], [6.725, 5.648, 2.616], [5.239, 10.65, 4.813], [8.621, 10.135, 2.175], [1.071, 3.791, 5.917], [6.714, 8.123, 1.16], [3.176, 1.428, 10.28], [1.728, 6.398, 7.891], [9.299, 3.277, 1.754], [2.117, 6.965, 5.377], [5.669, 6.34, 10.737], [6.001, 4.785, 8.664], [10.599, 8.489, 5.064], [3.213, 5.012, 3.882], [3.589, 7.986, 8.99], [7.212, 2.728, 4.888], [9.949, 1.079, 3.638], [11.008, 8.144, 0.586], [10.51, 3.649, 10.545], [8.443, 6.182, 0.205], [0.674, 4.832, 3.103], [10.418, 4.476, 7.856], [5.736, 10.319, 7.827], [5.144, 1.753, 6.146], [8.025, 6.445, 8.154], [4.661, 5.659, 6.405], [10.019, 10.954, 7.642], [8.227, 8.555, 6.56], [9.816, 7.321, 2.686], [0.883, 0.381, 5.739], [3.917, 6.691, 1.764], [5.787, 7.607, 7.49], [3.161, 3.126, 8.105], [4.231, 8.576, 5.794], [8.362, 1.927, 10.37], [7.358, 5.063, 6.031], [10.292, 7.826, 8.137], [1.099, 10.183, 9.642], [0.344, 10.074, 2.588], [1.674, 9.155, 7.03], [1.103, 1.697, 8.693], [6.706, 8.25, 4.364], [8.068, 2.818, 7.467], [6.517, 1.105, 3.118], [2.709, 8.873, 0.667], [10.54, 0.857, 0.808], [1.608, 7.414, 2.719], [3.93, 4.312, 10.432], [1.321, 5.65, 11.031], [8.061, 8.959, 9.17], [3.83, 0.373, 1.926], [6.47, 3.943, 11.114], [2.009, 2.268, 1.924], [6.203, 10.596, 11.105]], "Si": [[5.423, 4.828, 10.186], [8.654, 7.94, 8.029], [2.733, 1.72, 8.76], [3.456, 1.79, 2.603], [3.028, 8.014, 1.974], [7.998, 3.528, 6.034], [10.747, 4.445, 6.292]]}}, "structure_relaxed_by_dft": {"cubic_cell_side_angstrom": 11.122, "positions_angstrom": {"Al": [[10.041, 0.018, 2.276], [1.702, 5.952, 4.014], [6.375, 5.927, 7.354], [9.728, 2.324, 0.3], [0.099, 8.356, 2.364], [6.327, 1.071, 4.928], [4.969, 0.766, 7.583], [6.842, 6.368, 0.998]], "Hf": [[3.582, 7.292, 7.146], [6.217, 9.304, 6.109], [0.859, 10.972, 7.774], [0.507, 7.59, 6.523]], "La": [[2.888, 10.318, 4.896], [8.7, 7.002, 4.575], [6.074, 10.059, 2.455], [1.258, 4.314, 9.116], [8.797, 8.716, 0.359], [2.911, 4.613, 1.397], [9.707, 10.625, 5.342], [7.925, 0.534, 8.54], [4.959, 6.708, 4.0], [1.702, 0.027, 0.51], [1.424, 7.902, 9.882], [3.649, 3.533, 5.871], [8.432, 4.274, 9.367], [0.529, 2.504, 3.904], [5.588, 8.685, 9.847], [7.151, 3.252, 2.521], [5.424, 1.612, 11.064], [10.45, 5.42, 1.206]], "O": [[5.754, 1.598, 8.88], [10.676, 5.945, 5.651], [3.832, 8.836, 3.13], [3.033, 1.718, 4.184], [9.565, 3.645, 5.438], [4.546, 2.915, 2.156], [7.471, 0.027, 5.905], [3.2, 0.503, 7.744], [6.731, 5.64, 2.639], [5.262, 10.663, 4.806], [8.645, 10.118, 2.196], [1.063, 3.785, 5.922], [6.713, 8.114, 1.175], [3.179, 1.403, 10.285], [1.745, 6.399, 7.898], [9.313, 3.288, 1.746], [2.141, 6.971, 5.384], [5.665, 6.329, 10.758], [5.985, 4.795, 8.666], [10.617, 8.499, 5.062], [3.216, 5.005, 3.891], [3.596, 8.035, 8.991], [7.174, 2.756, 4.889], [9.945, 1.083, 3.644], [11.021, 8.176, 0.596], [10.514, 3.65, 10.536], [8.442, 6.17, 0.214], [0.69, 4.833, 3.095], [10.408, 4.494, 7.855], [5.748, 10.326, 7.833], [5.14, 1.743, 6.141], [8.017, 6.459, 8.191], [4.676, 5.675, 6.389], [10.025, 10.964, 7.646], [8.235, 8.557, 6.568], [9.838, 7.307, 2.686], [0.885, 0.36, 5.737], [3.925, 6.693, 1.774], [5.789, 7.615, 7.491], [3.154, 3.129, 8.11], [4.241, 8.598, 5.796], [8.36, 1.92, 10.384], [7.379, 5.095, 6.041], [10.315, 7.823, 8.135], [1.103, 10.188, 9.641], [0.363, 10.088, 2.603], [1.688, 9.157, 7.037], [1.104, 1.695, 8.703], [6.716, 8.258, 4.37], [8.057, 2.829, 7.462], [6.527, 1.117, 3.108], [2.705, 8.879, 0.675], [10.549, 0.857, 0.816], [1.615, 7.42, 2.732], [3.915, 4.297, 10.442], [1.319, 5.655, 11.03], [8.09, 8.978, 9.182], [3.818, 0.356, 1.94], [6.462, 3.929, 11.121], [1.997, 2.268, 1.918], [6.195, 10.592, 11.118]], "Si": [[5.411, 4.819, 10.192], [8.674, 7.946, 8.04], [2.737, 1.715, 8.766], [3.445, 1.788, 2.601], [3.032, 8.02, 1.984], [7.988, 3.549, 6.028], [10.745, 4.451, 6.289]]}}, "run_times": ["melt and quench on the learned potential PET-MAD-S 1.6 (with VASP's single points, to correct its pressure), 6 runs (98 to 100 atoms): 6,360 to 8,904 s each on 4 vCPUs (AMD EPYC).", "r²SCAN+rVV10 relaxation in VASP, 6 runs (98 to 100 atoms): 415 to 1,599 s each on 16 vCPUs (AMD EPYC, Intel Xeon).", "r²SCAN response to a field in VASP, 4 runs (98 to 100 atoms): 982 to 1,841 s each on 16 vCPUs (AMD EPYC, Intel Xeon).", "r²SCAN+rVV10 force constants in VASP, 4 runs (98 to 100 atoms): 721 to 1,273 s each on 16 vCPUs (AMD EPYC, Intel Xeon).", "r²SCAN+rVV10 elastic constants in VASP, 6 runs (98 to 100 atoms): 1,137 to 3,450 s each on 16 vCPUs (AMD EPYC, Intel Xeon).", "HSE06 levels in VASP, 4 runs (98 to 100 atoms): 229 to 399 s each on 16 vCPUs (AMD EPYC, Intel Xeon).", "r²SCAN optical spectrum in VASP, 4 runs (98 to 100 atoms): 582 to 848 s each on 16 vCPUs (AMD EPYC, Intel Xeon)."]}